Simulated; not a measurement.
{"fragment": "AlHF", "formula": "AlHF", "face": "Ir(111)", "about": "Part of a network of reactions for the thermal atomic layer deposition of Ir on itself. The slab was cut from the crystal at rev-vdW-DF2's lattice (a = 3.859 Å), and is 11.1 Å thick, with its lowest 67% of atoms held. In rev-vdW-DF2's tests of this slab with Cl, CO and an adatom, a finer k-mesh than the energies' moved an energy of adsorption by up to 0.02 eV (1.0%), a wider cell (where the site was the same) by 0.05 eV (2.3%), and more held layers by 0.06 eV (2.9%), where the percentages are of those energies' mean size.", "method": "Plane-wave PAW DFT. rev-vdW-DF2 made the structures and vibrations, from starts that learned potentials proposed, and r²SCAN+rVV10, optB88-vdW and RPBE are single points on those structures. optB88-vdW is close kin to rev-vdW-DF2, so their agreement shows little, and RPBE has no dispersion, so it binds large fragments too weakly. A star marks what is adsorbed. Each fragment is alone in its cell on a clean face, where a film that grows is crowded and rough. Energies are electronic, with no zero-point energy unless they say so. The slab is Ir96, with its lowest 64 atoms held, in a cell of 1.03 nm² by 27.5 Å, with a dipole correction. Its k-mesh is 2×2 shifted for structures and 3×3 shifted for energies, which are extrapolated from a Gaussian smearing of 0.2 eV. Each energy had a search for lower electronic states. rev-vdW-DF2's also tested for a magnet, and the other methods have spin only where it found one. Free molecules and solids were relaxed in rev-vdW-DF2 too, in cells and meshes of their own, and each method has one cutoff for them and the slab. Atoms count as bonded within 1.22 times the sum of their covalent radii plus 0.1 Å, and hollows of different stacking aren't told apart. Wavenumbers are with the slab held still, so by the reduced mass the stretch of a bond to one of its atoms is too low, by up to about half where that atom is much the lighter.", "search": "The learned potential PET-MAD relaxed 40 starts, which were made by docking it at random sites. It then tried 16 changes to the lowest. Another learned potential relaxed 96 more starts. DFT relaxed 5 of the proposed structures.", "known_errors": ["Against 9 binding energies of H, O and small molecules on Ru, Rh and Ir, derived from measurements, the mean absolute error was 0.33 eV (29% of the mean size) in rev-vdW-DF2, 0.49 (43%) in r²SCAN+rVV10, 0.33 (29%) in optB88-vdW and 0.29 (25%) in RPBE. In rev-vdW-DF2, all of them were too strong. RPBE's error is mostly that of NH₃ and two alkanes, which it binds too weakly or not at all. In rev-vdW-DF2, 7 differences between them of over 0.2 eV (0.61 on average) were 25% off, and 100% had the right sign. So rev-vdW-DF2 missed our pass mark (0.2 eV and 25%, with differences under 50% off and 85% right in sign). Trends between faces are barely tested. No measured case had a halogen, a precursor or a large ligand, or was on Mo or a compound.", "In all 26 whole reactions that were checked against tabulated enthalpies (of metal halides, carbonyls and RuO₄), all four methods put the way from the gaseous precursor to the film too far uphill, by a mean 1.6 to 1.9 eV a molecule (47% to 57% of the mean size). Their spread doesn't show this error, and how it's shared among the steps is unknown.", "A random 75 early fragments were searched again, about three times as hard and from another seed. In rev-vdW-DF2 that found a state over 0.1 eV lower (3% of a mean formation energy) in 6 of them, by at most 0.8 eV. The larger ones among them had had about 50 to 65 starts on PET-MAD, where later ones have 112."], "first_starts_that_became_something_else_on_PET-MAD": {"AlF* + H*": 31}, "formation_energy_eV": {"reaction": "Al(solid) + HF(g) → AlHF*", "rev-vdW-DF2": -3.92, "r²SCAN+rVV10": -4.3, "optB88-vdW": -4.03, "RPBE": -3.42, "range": "0.88 eV, 22% of their mean size (0.38 eV without RPBE)", "signs": "agree"}, "in_rev-vdW-DF2": {"bonded": "Al to 3 Ir; H to 1 Ir", "bonds_to_the_slab_Å": {"Al1–Ir(s)": [2.48, 2.48, 2.51], "H3–Ir(s)": [1.62]}, "own_bonds_Å": {"Al1–F2": 1.65}, "bader_charge_e": 1.19, "bader_charges_e": {"Al1": 2.2, "F2": -0.86, "H3": -0.15}, "work_function_eV": {"clean": 5.75, "with_it": 6.01}, "d_band_centre_of_the_bonded_atoms_when_clean_eV": -2.13, "largest_move_of_a_slab_atom_Å": 0.16, "wavenumbers_cm-1": "86 91 180 197 267 404 576 848 2028", "poses_and_their_eV_above_it_on_the_structures_mesh": [["Al to 3 Ir; H to 1 Ir", 0.0], ["Al to 3 Ir", 1.43]], "structure_Å": "Al1 0.00 0.00 1.94; F2 -0.02 0.01 3.59; H3 1.83 -1.05 1.73; Ir(s) 1.52 -0.88 0.15; Ir(s) 0.09 1.59 0.04; Ir(s) -1.33 -0.87 0.04"}, "notes_on_the_results": {"doubts": ["It is 1.43 eV higher in rev-vdW-DF2 in the lowest pose found with no bond past the usual limit."]}, "run_times": ["a search for a fragment's poses with the learned potential PET-MAD (99 atoms): 218 s on 16 vCPUs (Intel Xeon).", "relaxations with a learned potential, and not DFT (99 atoms): 12 s on one shared H100.", "rev-vdW-DF2 relaxation of a slab, 6 runs (96 to 99 atoms): 58 to 215 s each on 16 vCPUs (AMD EPYC).", "rev-vdW-DF2 single point on a slab, with a search for lower electronic states, 3 runs (96 to 99 atoms): 30 to 677 s each on 16 vCPUs (AMD EPYC, Intel Xeon).", "r²SCAN+rVV10 single point on a slab, with a search for lower electronic states, 2 runs (96 to 99 atoms): 206 to 572 s each on 16 vCPUs (AMD EPYC, Intel Xeon).", "optB88-vdW single point on a slab, with a search for lower electronic states, 2 runs (96 to 99 atoms): 52 to 116 s each on 16 vCPUs (AMD EPYC).", "RPBE single point on a slab, with a search for lower electronic states, 2 runs (96 to 99 atoms): 39 to 109 s each on 16 vCPUs (AMD EPYC, Intel Xeon).", "rev-vdW-DF2 force constants of an adsorbate by finite differences in the DFT code (99 atoms): 360 s on 16 vCPUs (AMD EPYC)."]}